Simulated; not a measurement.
{"material": "amorphous Sn₅₄Zn₄₆ oxide", "family": "amorphous oxide semiconductors", "design": {"base": "Zn", "second": "Sn", "second_percent": 54, "third": null, "third_percent": 0, "fourth": null, "fourth_percent": 0}, "nominal_atomic_percent": {"O": 60.63, "Sn": 21.26, "Zn": 18.11}, "method": "The learned potential PET-MAD-S 1.6 cooled 6 melts of about 99 atoms (starting temperature 3200 to 3700 K) at 71 to 230 K/ps, with its pressure corrected to DFT's, to 45% of their starting temperature, and then to 300 K in a few ps. r²SCAN+rVV10 then relaxed each glass's atoms and volume at 0 K. Springs kept the hot anions from pairing. So fast a quench leaves more disorder than a real glass has, and the composition may really crystallise or unmix. VASP then calculated the cells in r²SCAN+rVV10 at one k-point, without spin. A cell counts as relaxed if no force is over 0.15 eV/Å. A learned potential proposes how the ions follow a strain or a field, and directions in which it slides are pinned. That can leave one cell's modulus a fifth too high. The moduli are Voigt's averages, an upper bound. Neighbours are counted within 1.32 times the cation's usual distance to its three nearest anions, and their means are over the cations. The mean bond length averages each kind of bond's median. The formation energy is from the elements' crystals and molecules, whose runs had their own cutoff and k-meshes, with no correction. The electrons' responses are plain r²SCAN's. ε∞ is from our DFT code, by perturbation theory on a 3×3×3 mesh, with the cells as VASP had relaxed them. The ions' part of κ is VASP's, with Born charges from a finite field at one k-point. The spectrum is VASP's, of independent electrons on a 3×3×3 mesh, with the empty bands raised by HSE06's shift. Tauc's line is fitted where α is 30,000 to 200,000 per cm, and no gap is given where it ends well below the cells' lowest transitions. The index is at 633 nm, from our DFT code's ε∞, with that spectrum's dispersion.", "check_against_measurements": {"summary": "Against measurements on dense films and bulk glasses of oxides and oxynitrides, this method's mean error, and its root-mean-square error in a change, were: density 1% low and 5% (45 cases); Young's modulus 18% low and 21% (29 cases); index 1% high and 3% (34 cases); dielectric constant κ 3% low and 37% (76 cases); Tauc gap 13% low and 23% (31 cases, and 1 with no value). Over amorphous materials of all sorts, they were 1% high and 2% for 50 bond lengths, and 1% high and 13% for 53 coordination numbers. No formation energy or thermal conductivity was compared. Those cases had ε∞ from VASP's finite field at one k-point, so the index and κ with our DFT code's ε∞ haven't been compared with measurements.", "properties": {"density": {"bar": "met", "least_change_taken_as_resolved": "12%"}, "Young's modulus": {"bar": "missed, with an error in a change of 21% (23% among films), against a bar of 11% and 64% for predicting no change", "least_change_taken_as_resolved": "26%"}, "refractive index": {"bar": "missed, with an error in a change of 4.1% among films, against a bar of 3.5% and 19% for predicting no change", "least_change_taken_as_resolved": "7%"}, "dielectric constant κ": {"bar": "missed, with an error in a change of 37% (45% among films), against a bar of 15% and 90% for predicting no change", "least_change_taken_as_resolved": "57%"}, "mean bond length": {"bar": "missed, with an error in a change of 2.7% among films, against a bar of 2% and 22% for predicting no change", "least_change_taken_as_resolved": "4%"}, "mean coordination number": {"bar": "missed, with an error in a change of 13% (15% among films), against a bar of 10% and 69% for predicting no change", "least_change_taken_as_resolved": "17%"}}}, "density_g_per_cm3": {"mean": 6.278, "standard_error": 0.062, "cells": 6}, "youngs_modulus_gpa": {"mean": 113.636, "standard_error": 3.057, "cells": 6}, "refractive_index": {"mean": 2.137, "standard_error": 0.014, "cells": 4}, "static_dielectric_constant": {"mean": 15.096, "standard_error": 0.494, "cells": 4}, "mean_coordination": {"mean": 5.256, "standard_error": 0.042, "cells": 6}, "mean_bond_length_angstrom": {"mean": 2.04, "standard_error": 0.004, "cells": 6}, "formation_energy_ev_per_atom": {"mean": -1.683, "standard_error": 0.004, "cells": 6}, "reuss_lower_bound_on_youngs_modulus_gpa": 106.056, "neighbours": {"O": {"Sn": {"number": 2.003, "median_distance_angstrom": 2.056}, "Zn": {"number": 1.414, "median_distance_angstrom": 2.017}}, "Sn": {"O": {"number": 5.722, "median_distance_angstrom": 2.056}}, "Zn": {"O": {"number": 4.713, "median_distance_angstrom": 2.017}}}, "notes_on_the_results": {"remarks": ["1 of the 6 melts showed Bragg peaks at first, and ended amorphous only when cooled again, faster.", "HSE06's highest filled and lowest empty levels at Γ, which may be a defect's, lie 2.10, 2.22, 2.09, 1.99 eV apart in the cells. It puts the six levels on each side of the gap 1.19 eV further apart, on average, than r²SCAN does.", "No Tauc gap is given, since the fitted line ends below the cells' lowest transitions.", "The cells' own indices are 2.146, 2.144, 2.162, 2.095, and those cells' mean density is 6.276 g/cm³."]}, "run_times": ["melt and quench on the learned potential PET-MAD-S 1.6, 2 runs (99 atoms): 8,709 to 11,891 s each on 4 vCPUs (AMD EPYC).", "r²SCAN response to a field in our DFT code, 4 runs (99 atoms): 26 to 34 s each on one H100."]}